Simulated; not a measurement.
{"formula": "Y3Co4B4N3", "space_group": "I4/mmm", "property": "surface energy and work function", "of": {"face": "(1 0 1)", "termination": "half a plane of Y, with Co at 0.35 Å, B at 0.50 Å, N at 0.71 Å and Y at 1.03 Å beneath it as cut"}, "method": {"name": "r²SCAN on a slab", "program": "dft", "known_error": "In our r²SCAN tests, work functions were 0.2 eV too low on average and up to 0.7 (37 faces of 16 crystals), and five elements' mean surface energies within 21% of measurement; compounds' are untested."}, "notes": ["The slab has no spin, so any moment that Co would take up at the face is left out.", "The surface stress is rough: in our test on one face of a metal, it went from 0.8 to 1.9 N/m with the mesh and the thickness.", "The cut leaves half of one plane on each side, and a face that ends in a whole plane can have very different values.", "The slab is bare and stoichiometric. A learned potential (PET-OMat) chose its cut and starting positions, from which r²SCAN relaxed it. A reconstruction may have been missed, and no other thickness was tried."], "structure": {"cell": {"a": 3.466, "c": 25.137}, "sites": [["Y", "2a", 0, 0, 0], ["Y", "4e", 0, 0, 0.3001], ["Co", "8g", 0, 0.5, 0.1017], ["B", "4e", 0, 0, 0.1457], ["B", "4e", 0, 0, 0.4405], ["N", "2b", 0, 0, 0.5], ["N", "4e", 0, 0, 0.2061]], "relaxed_in": "r²SCAN", "starting_structure": "a calculated one, made by putting other elements into a structure from the Materials Project or the Crystallography Open Database and relaxing it with the learned potential PET-OMat", "slab": {"atoms": 84, "thickness_A": 10.3, "surface_cell": {"a": 6.93, "b": 12.81, "gamma": 97.8}}}, "values": {"surface_energy_J_per_m2": 2.57, "work_function_eV": 3.29, "tensile_surface_stress_averaged_over_directions_N_per_m": 2.1, "outer_atoms_move_out_from_slab_middle_A": {"Y": -0.17}}, "ground_state": {"method": "r²SCAN", "program": "dft", "energy_above_hull_meV_per_atom": 34, "magnetic_order": "none"}, "notes_on_the_results": {"notes": ["The cut breaks 13.6 Y–Co (3.02 to 3.09 Å), 13.6 Y–N (2.45 to 2.46 Å), 13.6 Y–Y (3.47 to 3.51 Å), 9.1 Co–B (2.03 to 2.06 Å) and 9.1 Co–Co (2.45 Å) bonds per nm², besides 18.2 Y–B (2.80 to 2.87 Å) contacts, for the two new faces together.", "Another cut of this face gives 2.68 J/m², as the mean of its two sides."]}, "run_times": {"this_property": ["The learned potential PET-OMat, first guess at the structure, which DFT may not use (14 atoms): 7 s on 4 vCPUs (AMD EPYC).", "The learned potential PET-OMat, screening and relaxations of candidate slabs, 4 runs: from 2.1 min (at most 200 atoms, 1 face) to 4.6 min (at most 112 atoms, 13 faces) on 16 vCPUs, summing to 13 min.", "r²SCAN relaxation in a fixed cell, 5 runs (cell with vacuum): from 13 s (14 atoms, 121 k-points, 5 steps) to 6.2 min (112 atoms, 18 k-points, 7 steps) on 16 vCPUs (Intel Xeon), summing to 15 min.", "r²SCAN single point (14 atoms, 256 k-points, cell with vacuum): 26 s on 4 vCPUs (Intel Xeon).", "r²SCAN single point, 9 runs: from 33 s (14 atoms, 1,536 k-points) to 9.3 min (112 atoms, 32 k-points, cell with vacuum) on 16 vCPUs (Intel Xeon), summing to 26 min.", "Together these used 15 vCPU-hours.", "These runs were for 5 cuts of its faces together."]}}